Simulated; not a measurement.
{"formula": "Nb2CoPd", "space_group": "P4/mmm", "property": "Bader charges", "method": {"name": "r²SCAN, with Bader's analysis of the density", "program": "our DFT code", "known_error": "In our tests on over 100 crystals, our DFT code's and VASP's mean charges of an element differed by 0.01 e in the median, and by about 0.3 e at most, in perchlorates, where our DFT code's match a calculation with all the electrons."}, "notes": ["A Bader charge is not an oxidation state: in a salt it's usually smaller, and in an alloy it also counts how the atoms share the space.", "Our own script averages the atoms' charges, and gives any maximum of the density on a bond between two like atoms of a non-metal or metalloid to those atoms.", "Electrons between the atoms, as in an electride, count as an atom's unless the density has a maximum there.", "The remaining notes are on the crystal's structure and ground state.", "r²SCAN puts the magnetic metals Cr, Fe and Co too low in energy beside many of their compounds, so one that has been made can seem unstable, most of all where that element is among its competing phases.", "r²SCAN can give a metal moments that are too large, or that the real one lacks, and can choose the wrong order."], "values": {"mean_charges_e": {"Nb": 0.82, "Co": -0.76, "Pd": -0.89}, "mean_basin_volumes_Å3": {"Nb": 14.4, "Co": 14.0, "Pd": 18.1}}, "structure": {"cell": {"a": 2.815, "c": 7.69}, "sites": [["Nb", "2g", 0, 0, 0.2301], ["Co", "1c", 0.5, 0.5, 0], ["Pd", "1d", 0.5, 0.5, 0.5]], "relaxed_in": "r²SCAN", "starting_structure": "a calculated one from the Alexandria database"}, "ground_state": {"method": "r²SCAN", "program": "our DFT code", "energy_above_hull_meV_per_atom": 35, "magnetic_order": "antiferromagnetic"}, "run_times": {"this_property": ["Our DFT code, r²SCAN single point with Bader charges (8 atoms, 2,304 k-points, spin-polarised): 50 s on 16 vCPUs (Intel Xeon)."]}}